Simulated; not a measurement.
{"formula": "Ag2HfF6", "space_group": "P-62m", "property": "quasiparticle band gap", "method": {"name": "G₀W₀ from r²SCAN with the DFT code's correction for the incomplete basis, without phonons or spin–orbit coupling, but for the values that name the coupling", "program": "The DFT code, with the basis correction from", "known_error": "In our tests on 29 compounds of Ag, G₀W₀ from r²SCAN with the basis correction and the self-energy's diagonal alone missed 16 measured band gaps by 0.2 eV on average (by 7% in the median) and by 0.4 at worst, and was too wide in 4 and too narrow in 12. It lay from 0.27 eV below to 0.70 eV above the 13 measured optical gaps, which excitons can lower, and differed from them by 9% in the median. Spin–orbit coupling was included in those tests. We have no test on halides of early transition metals."}, "notes": ["For the gap with spin–orbit coupling, each band edge is moved as the coupling moves it in r²SCAN.", "Excitons absorb light below this gap: in our calculations on halides by 0.1 eV in a network with a narrow gap, as in PbI₂, and by 0.5 to 2.3 eV where the gap is wide or the complexes are separate, as in NaCl, LiF and Cs₂TiBr₆."], "caution": "Some of these results are doubtful; see the notes after them.", "values": {"band_gap_eV": 6.25, "gap_type": "direct, or nearly so", "valence_top_at": "Γ", "conduction_bottom_at": "Γ", "least_direct_gap_eV": 6.25, "numerical_error_eV": 0.36, "quasiparticle_weight_at_valence_top": 0.8, "quasiparticle_weight_at_conduction_bottom": 0.85, "gap_between_the_same_states_in_r²SCAN_eV": 3.02, "gap_between_the_same_states_with_bare_exchange_eV": 14.1, "band_gap_with_spin_orbit_eV": 6.03, "gap_type_with_spin_orbit": "indirect, but nearly direct", "valence_top_with_spin_orbit_at": "A", "least_direct_gap_with_spin_orbit_eV": 6.05}, "structure": {"cell": {"a": 6.143, "c": 3.411}, "sites": [["Ag", "2c", "1/3", "2/3", 0], ["Hf", "1b", 0, 0, 0.5], ["F", "3f", 0.2279, 0, 0], ["F", "3g", 0.664, 0, 0.5]], "relaxed_in": "r²SCAN", "starting_structure": "a calculated one, made by putting other elements into a structure from the Materials Project or the Crystallography Open Database and relaxing it with the learned potential PET-OMat"}, "ground_state": {"method": "r²SCAN", "program": "dft", "energy_above_hull_meV_per_atom": 15, "band_gap_eV": 3.02, "band_gap_with_spin_orbit_eV": 2.81, "magnetic_order": "none"}, "notes_on_the_results": {"notes": ["Other k-points, in another valley or along a flat band, lie so near an edge in energy that whether the gap is direct is too close to tell. Taken at face value, the valence band is about as high at A as at Γ.", "In r²SCAN the valence-band top is at A, where G₀W₀'s band is too near its own top to tell which is higher.", "On 96 k-points, with the screening and the empty bands cut off at 100 eV, G₀W₀'s gap is an unconverged 5.34 eV between the final edge states. Extrapolating the mesh, from 48 and 96 points, changes that by 0.00 eV. The DFT code's own correction for the incomplete basis, taken from two further runs on that finer mesh, one without it and one with it and with the program's own choice of bands and screening cutoff, changes it by +0.90 eV. The numerical error is about ±0.36 eV, mostly from the basis. The basis's share of that error isn't measured for this crystal, but is taken as 40% of the correction, and at least 0.25 eV.", "G₀W₀ more than doubles r²SCAN's gap, so it depends more than usual on that start. In our tests on 14 such crystals (with an extrapolated basis), a start from HSE06 gave 0.1 to 1.3 eV more, with a median of 0.45.", "The compact d levels of Ag converge very slowly with the basis in GW, so where they form a band edge, the gap rests on the DFT code's correction for that basis, and may be off by a few tenths of an eV.", "As is usual, this G₀W₀ takes only the self-energy's diagonal, and linearises the quasiparticle equation. The weights Z are from the runs without the basis correction.", "The DFT code gives the quasiparticle levels and their correction for the basis, and our own scripts extrapolate them in k-points and interpolate them onto a denser mesh of k-points.", "The remaining notes are on the crystal's structure and ground state.", "The crystal lies 15 meV per atom above another structure of this formula, one built by analogy with a form of K₂HfF₆, in space group C2/c."]}, "run_times": {"this_property": ["G₀W₀@r²SCAN quasiparticle energies with their ground state, 2 runs (9 atoms, 306 bands, 100 eV screening cutoff): 37 s (48 k-points) and 74 s (96 k-points) on 4 vCPUs.", "r²SCAN single point with band energies (9 atoms, 112 k-points, bands at 15 k-points): 6 s on 4 vCPUs (AMD EPYC).", "G₀W₀@r²SCAN quasiparticle energies without the basis correction, with their ground state (9 atoms, 96 k-points, 306 bands, 100 eV screening cutoff): 3.4 min on 4 vCPUs (Intel Xeon).", "G₀W₀@r²SCAN quasiparticle energies with the basis correction, with their ground state (9 atoms, 96 k-points, 232 bands, 100 eV screening cutoff): 3.5 min on 4 vCPUs (Intel Xeon).", "r²SCAN+SOC single point with band energies (9 atoms, 112 k-points, with a search for the band edges over many further k-points): 7 s on 16 vCPUs (AMD EPYC).", "Together these used 37 vCPU-minutes."]}}